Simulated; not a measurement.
{"formula": "WS2", "space_group": "P6_3/mmc", "property": "point defect", "of": {"defect": "O on S's site"}, "method": {"name": "HSE06 supercell at one k-point, with the atoms held where r²SCAN+rVV10 left them after a search in PBEsol, and corrected for its size", "program": "VASP 6.6.1, with our DFT code for the band gap and the permittivities, and pydefect 0.10.1 for the correction", "known_error": "This sort of defect wasn't checked systematically, but donors' levels deeper than 0.1 eV were 0.3 eV from measured ones on average, and anion vacancies' 0.5 eV."}, "notes": ["Charges from +2 to −2 were calculated, in a supercell of 54 atoms whose images lie 9.5 Å apart. There, at one mean-value k-point, away from Γ, VASP relaxed 13 defect structures with PBEsol, and then, with r²SCAN+rVV10, the best at each charge that the defect held. A relaxation stops, often at its first step in the second functional, once it is predicted to gain under 4 meV more in the first or 8 meV in the second, and that gain is counted. One that runs out of steps may have up to 50 meV left. The size correction (after Kumagai and Oba) uses a static permittivity of 5.2 to 13.2 by axis.", "An electron that might trap itself beside it wasn't sought. Only the nearest neighbours are listed, so longer bonds may be left out.", "The remaining notes are on the crystal's structure and ground state.", "A crystal with this formula and space group has been made, but this one began from another, predicted structure, and needn't have the same arrangement of atoms.", "The gap in r²SCAN+rVV10 is typically 20 to 30% too narrow, by our tests."], "values": {"host_band_gap_eV": 1.66, "stable_charges": [0], "transition_levels": []}, "structure": {"cell": {"a": 3.173, "c": 12.623}, "sites": [["W", "2b", 0, 0, 0.25], ["S", "4f", "1/3", "2/3", 0.1263]], "relaxed_in": "r²SCAN+rVV10", "starting_structure": "a calculated one from the Open Quantum Materials Database"}, "ground_state": {"method": "r²SCAN+rVV10", "program": "our DFT code", "energy_above_hull_meV_per_atom": 6, "magnetic_order": "none"}, "notes_on_the_results": {"notes": ["VASP then ran HSE06 on one of the defect's structures and on the perfect cell, with the atoms held. Those are the states that were stable in r²SCAN or might become so, and the hybrid hasn't tested any other charge. The valence-band top is the perfect cell's highest level, moved by r²SCAN's step from its k-point to the true top, and the gap of 1.7 eV is HSE06's by our DFT code. These values leave out spin–orbit coupling, which narrows the ground state's gap by 0.06 eV.", "The defect is neutral at every Fermi level, with no level found in the gap. No positive state was found to be stable in the gap. No negative state was found to be stable in the gap.", "Counting from the valence-band top, the study from r²SCAN+rVV10's energies, in the same gap, has no level in the gap.", "At a charge of 0, it has 3 W at 2.08 Å, where S had 3 W at 2.41 Å, and lies 0.5 Å off the site.", "The remaining notes are on the crystal's structure and ground state.", "The crystal lies 6 meV per atom above another structure of this formula, a measured one (COD 9012191) in space group P6_3/mmc too but with its atoms arranged differently."]}, "run_times": {"this_property": ["Our DFT code, r²SCAN single point, 2 runs (6 atoms): 3 s (98 k-points) and 4 s (432 k-points) on 4 vCPUs (AMD EPYC).", "Our DFT code, r²SCAN single point with band energies, 4 runs (6 atoms): from 3 s (98 k-points, bands at 14 k-points) to 6 s (243 k-points, bands at 4 k-points) on 4 vCPUs (AMD EPYC), summing to 19 s.", "Our DFT code, HSE06 single point with band energies (6 atoms, 243 k-points, bands at 4 k-points): 52 s on 16 vCPUs (AMD EPYC).", "Our DFT code, r²SCAN DFPT Γ-point phonons, permittivity and Born charges with their ground state (6 atoms, 243 k-points, further k-points of its own for the field's response): 17 s on 16 vCPUs (AMD EPYC).", "pydefect, finite-size charge corrections, 12 runs: 2 to 3 s each on 4 vCPUs (AMD EPYC), summing to 29 s.", "Its runs, timed or not, include those on the perfect crystal, and the semilocal search for the defect's structures."]}}